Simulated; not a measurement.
{"formula": "Ru2VGa", "space_group": "P4/mmm", "property": "Mössbauer parameters", "of": {"nucleus": "99Ru"}, "method": {"name": "r²SCAN", "program": "dft", "known_error": "In our tests its isomer shifts missed 11 measured ones by 0.06 mm/s on average, of a range of 1.9."}, "notes": ["The parameters are for atoms at rest. Velocities are for the γ ray of 89.4 keV. The coupling is eQVzz, for the excited level's tabulated quadrupole moment Q of +231 mb (Stone, IAEA, INDC(NDS)-0833, 2021).", "The isomer shift is against Ru metal, from the density at the nucleus by a straight line that is fitted to the measured shifts of 11 sites. Four of those are complex ions, which we calculated in salts of our own choice. We haven't compared this nucleus's calculated couplings with measured ones."], "values": {"sites": {"Ru": {"isomer_shift_mm_per_s": -0.23, "quadrupole_coupling_mm_per_s": -0.29, "Vzz_1e21_V_per_m2": -3.7, "asymmetry": 0, "Vzz_axis": "along c"}}}, "structure": {"cell": {"a": 2.999, "c": 5.949}, "sites": [["Ru", "2g", 0, 0, 0.2436], ["V", "1c", 0.5, 0.5, 0], ["Ga", "1d", 0.5, 0.5, 0.5]], "relaxed_in": "r²SCAN", "starting_structure": "a calculated one from the Open Quantum Materials Database"}, "ground_state": {"method": "r²SCAN", "program": "dft", "energy_above_hull_meV_per_atom": 65, "magnetic_order": "none"}, "notes_on_the_results": {"notes": ["By Löwdin's projections, Ru's d orbitals hold 7.42 electrons, and dxy + dx²−y² − (dxz + dyz)/2 − dz² is −0.05, with z along the axis of Vzz. These counts move charge from anions to cations, so they compare only between sites with like neighbours, and to about 0.03 electron. A positive imbalance makes Vzz more positive, but uneven p orbitals, which aren't counted, often outweigh it.", "The remaining notes are on the crystal's structure and ground state.", "The crystal lies 65 meV per atom above another structure of this formula, one from the Materials Project in space group Fm-3m."]}, "run_times": {"this_property": ["r²SCAN single point with electric field gradients (4 atoms, 18,772 k-points): 14 s on 16 vCPUs (AMD EPYC).", "r²SCAN single point with electric field gradients (4 atoms, 7,200 k-points): 38 s on 4 vCPUs (Intel Xeon).", "r²SCAN single point (4 atoms, 3,872 k-points): 16 s on 4 vCPUs (AMD EPYC).", "Together these used 7.3 vCPU-minutes."]}}